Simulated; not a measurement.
{"material": "amorphous SiO₂/largely crystalline HfO₂ with an oxide layer of 50% Nd and 50% P", "family": "dipole layers between amorphous silica and largely crystalline hafnia", "design": {"dopant": "Nd", "codopant": "P", "share": 50}, "added_cations_1e14_per_cm2": {"Nd": 3.63, "P": 3.63}, "method": "Learned potentials made this structure. NEP89 quenched the two films, and PET-MAD relaxed them, and then, with every mass set to 25 u, melted the middle of the stack at 5000 K, held it at 3200 K for 4.5 ps, cooled it to 1400 K in 9 ps and then to 100 K, and relaxed it. r²SCAN in our DFT code at 500 eV (PAW, Γ point, dipole correction) then relaxed it for up to 12 steps, towards 0.12 eV/Å. Atoms tagged 0 stayed where the potentials put them, and those tagged 2 moved as one body. The undoped stacks' and crystalline oxides' values were calculated beforehand in our DFT code, with the same PAW files. A threshold shift is the vacuum step of a blank, which is the same stack with a layer of HfO₂, less this stack's. The learned potential is poor for open 4f shells, so it melted La in place of Nd, and only the DFT relaxation tells the two apart. There Nd is trivalent, with its 4f electrons held in the core, so their levels are left out of the gap. In trials with P alone, no chain of bonds joined the silica to the hafnia in 3 of 16 cells. The shift of such a cell is that of two separate faces with the oxide between them, and not of a bonded gate stack.", "check_against_measurements": "This method missed its check: for six elements, differences between mean shifts were 0.32 V off, where 0.25 was allowed and predicting no change gives 0.44. That supports a large change's direction, and not its size. The other quantities are unchecked. No measured shift was compared for Nd. No measured shift was compared for P.", "limits": "There is no silicon channel, gate metal or fixed charge, and the layer was put at the interface by hand. The potentials have no explicit long-range electrostatics. PET-MAD's energies favour large dipoles more than r²SCAN's do, so it probably exaggerates differences between layers. The slab's free faces can set its gap. The melt's height is fixed by an assumed volume for each oxide, which the added thickness mostly repeats.", "note": "This is one small glass. Its step scatters from glass to glass by 0.6 to 1.2 V, depending on the layer, so only the mean of many is a prediction. A state's shares are as our DFT code divides it among the atoms, and another division would give other shares.", "caution": "Some of these results are doubtful; see the notes after them.", "zero_of_the_shifts": "The blank only adds HfO₂ to HfO₂, which should shift nothing, yet its vacuum step lies 0.26 ± 0.05 V from that of the stack with no layer, for an unknown cause. So the zero of these shifts is unsure by about that much, and those from the blank were mostly more negative than the measured ones.", "threshold_shift_of_all_cells_V": {"mean": -0.519, "standard_error": 0.081, "cells": 128, "mean_from_the_stack_with_no_layer": -0.254}, "r2SCAN": {"vacuum_step_hafnia_less_silica_eV": -0.767, "slab_gap_eV": 4.115, "highest_filled_state_shares": {"O": 0.96, "Si": 0.0, "Hf": 0.04, "Nd": 0.0, "P": 0.0}, "lowest_empty_state_shares": {"O": 0.5, "Si": 0.0, "Hf": 0.44, "Nd": 0.05, "P": 0.01}, "threshold_shift_V": -0.249, "largest_force_left_eV_per_angstrom": 0.069, "dopants": {"Nd": {"effective_coordination_number": 4.89, "oxygen_bond_angstrom": 2.371, "share_of_its_oxygens_on_Si": 0.42, "share_of_its_oxygens_on_Hf": 0.37}, "P": {"effective_coordination_number": 3.94, "oxygen_bond_angstrom": 1.537, "share_of_its_oxygens_on_Si": 0.25, "share_of_its_oxygens_on_Hf": 0.38}}, "Si_O_Si_bridges": 42, "oxygens_on_one_Si": 13, "O_O_bonds": 0}, "structure_from_the_learned_potentials": {"cell_angstrom": [10.5, 10.5, 30.0], "elements": "O Si O O O Si Si Si Si O O Si O O O O Si O O O O O O Si O Si O O O O O Si O O O O Si O O Si O O Si O Si Si O O O Si Si Si Si O Si Si O Si O O O Si Si O O O O O O O O O O Hf O O O Hf Hf Hf O O O Hf O O O O Hf Hf Hf Hf O Hf Hf O O O O O Hf Hf O O O Hf Hf Hf O O O O O O O Hf O O O O O O O Hf O O Hf Hf Hf O O Hf O O O O Hf O O O O O O Hf O Nd Nd O O Nd O O O Nd O O P O O P O O O O P O P O", "tags": "100111011111110000011000110101110111101010111000010100011101000001110001222211122121211111112122112221212221222211121112211212122111221122112212111111111111111111111111", "positions_angstrom": [[1.246, 2.564, 12.739], [4.524, 10.298, 5.875], [1.972, 4.996, 6.421], [3.262, 0.004, 9.824], [1.893, 3.942, 10.558], [0.361, 3.389, 17.237], [3.104, 3.962, 6.991], [9.913, 7.826, 12.212], [5.747, 8.958, 11.201], [1.097, 9.098, 9.774], [8.798, 6.942, 12.948], [1.808, 10.347, 10.507], [0.44, 2.631, 15.546], [7.39, 3.251, 10.643], [4.598, 0.019, 7.513], [3.506, 0.895, 5.212], [0.924, 6.164, 6.886], [7.426, 4.479, 6.268], [9.435, 8.549, 8.585], [9.912, 3.164, 10.945], [9.632, 9.437, 12.01], [1.912, 10.171, 6.816], [0.801, 6.593, 8.455], [9.848, 1.529, 6.219], [8.362, 1.297, 12.132], [8.534, 2.876, 11.744], [3.828, 8.836, 5.651], [7.208, 9.462, 11.502], [4.62, 3.964, 6.324], [3.273, 8.444, 13.669], [4.25, 0.112, 14.522], [0.167, 7.81, 9.355], [3.237, 8.404, 8.169], [7.058, 3.967, 15.766], [6.142, 5.331, 12.819], [4.171, 2.779, 10.61], [1.364, 3.095, 14.293], [7.57, 10.186, 7.468], [3.836, 1.418, 19.36], [2.565, 8.672, 6.695], [1.132, 1.312, 10.422], [9.697, 3.078, 6.626], [0.943, 2.772, 11.132], [5.402, 7.48, 11.62], [5.656, 5.901, 11.393], [2.15, 1.126, 6.095], [9.974, 0.565, 7.532], [9.91, 5.659, 6.502], [6.497, 2.114, 6.855], [3.464, 4.11, 10.044], [7.138, 0.727, 6.285], [8.506, 10.391, 11.365], [8.919, 4.444, 6.974], [8.658, 4.427, 8.592], [4.135, 9.626, 8.798], [7.312, 4.42, 9.513], [5.417, 9.178, 9.653], [1.76, 9.151, 13.411], [6.092, 4.233, 8.47], [2.05, 10.067, 12.081], [2.488, 2.455, 6.99], [8.942, 10.105, 8.35], [6.124, 3.7, 6.927], [1.508, 7.546, 6.212], [8.492, 1.073, 5.44], [6.899, 5.767, 10.327], [8.745, 0.248, 9.813], [10.166, 7.162, 10.746], [3.309, 4.565, 8.456], [6.03, 0.002, 5.339], [0.724, 1.404, 5.362], [4.248, 5.335, 10.816], [3.601, 2.688, 22.97], [5.351, 3.805, 23.252], [0.104, 5.215, 22.77], [5.344, 5.176, 24.721], [0.637, 4.144, 18.858], [7.386, 0.258, 20.699], [7.117, 5.076, 20.52], [7.104, 1.222, 24.361], [7.102, 10.465, 22.779], [9.134, 1.182, 20.292], [1.85, 10.425, 24.733], [5.225, 2.968, 18.955], [7.098, 7.939, 22.962], [4.268, 6.678, 16.812], [3.537, 4.064, 18.813], [1.47, 10.124, 14.618], [3.431, 10.231, 20.557], [2.156, 2.867, 19.566], [5.76, 8.441, 19.135], [10.477, 5.074, 20.561], [3.589, 5.216, 22.77], [7.938, 5.248, 17.22], [8.855, 3.803, 23.254], [8.848, 5.178, 24.722], [7.531, 9.506, 19.094], [5.599, 3.823, 20.89], [8.856, 10.426, 24.731], [5.352, 10.426, 24.734], [5.349, 9.056, 23.262], [8.841, 7.742, 19.456], [3.598, 10.464, 22.778], [1.209, 2.07, 17.819], [0.104, 2.688, 22.972], [3.595, 6.467, 24.355], [1.852, 3.806, 23.258], [0.146, 10.425, 20.746], [0.103, 10.466, 22.774], [0.097, 7.94, 22.965], [5.355, 2.368, 24.781], [1.844, 7.619, 24.785], [8.78, 5.669, 19.12], [9.916, 7.663, 17.551], [6.664, 1.54, 19.35], [3.603, 1.219, 24.361], [8.794, 4.121, 21.151], [5.467, 9.69, 20.907], [0.801, 7.905, 13.054], [1.854, 2.368, 24.788], [5.349, 7.616, 24.783], [3.735, 8.592, 19.344], [6.91, 7.081, 20.352], [7.096, 6.469, 24.35], [8.887, 9.156, 21.16], [7.094, 5.214, 22.766], [5.82, 7.644, 16.208], [8.849, 9.056, 23.258], [0.103, 1.217, 24.362], [7.025, 7.164, 17.847], [6.64, 4.426, 18.531], [7.851, 5.45, 13.844], [7.105, 2.69, 22.968], [8.845, 7.618, 24.782], [5.467, 9.222, 17.31], [1.804, 9.197, 21.162], [1.847, 9.056, 23.258], [3.597, 7.939, 22.971], [0.069, 7.002, 20.243], [1.656, 3.993, 21.14], [1.848, 5.176, 24.732], [8.853, 2.369, 24.788], [1.181, 4.754, 14.16], [0.097, 6.47, 24.355], [9.862, 10.044, 16.538], [4.17, 1.984, 12.738], [8.495, 1.123, 17.732], [7.226, 1.448, 15.9], [9.231, 3.457, 17.353], [2.421, 6.77, 17.887], [5.217, 2.582, 16.835], [9.626, 5.506, 15.408], [4.858, 9.876, 12.294], [2.537, 0.726, 16.215], [10.239, 9.566, 18.922], [2.849, 2.569, 14.647], [0.656, 5.591, 15.385], [8.536, 3.752, 13.078], [1.348, 6.894, 15.577], [6.269, 2.62, 15.686], [1.583, 9.041, 17.324], [5.667, 2.587, 14.287], [1.163, 4.772, 16.652], [7.258, 6.378, 15.528], [0.056, 9.067, 17.45], [5.675, 8.518, 14.306], [4.534, 9.335, 13.769], [1.709, 1.131, 20.575]]}, "structure_after_r2SCAN": {"cell_angstrom": [10.5, 10.5, 30.0], "elements": "O Si O O O Si Si Si Si O O Si O O O O Si O O O O O O Si O Si O O O O O Si O O O O Si O O Si O O Si O Si Si O O O Si Si Si Si O Si Si O Si O O O Si Si O O O O O O O O O O Hf O O O Hf Hf Hf O O O Hf O O O O Hf Hf Hf Hf O Hf Hf O O O O O Hf Hf O O O Hf Hf Hf O O O O O O O Hf O O O O O O O Hf O O Hf Hf Hf O O Hf O O O O Hf O O O O O O Hf O Nd Nd O O Nd O O O Nd O O P O O P O O O O P O P O", "tags": "100111011111110000011000110101110111101010111000010100011101000001110001222211122121211111112122112221212221222211121112211212122111221122112212111111111111111111111111", "positions_angstrom": [[1.033, 2.686, 12.691], [4.524, 10.298, 5.875], [1.972, 4.996, 6.421], [3.252, 0.038, 9.771], [1.902, 3.961, 10.528], [0.651, 3.598, 17.244], [3.104, 3.962, 6.991], [9.874, 7.754, 12.165], [5.735, 8.993, 11.226], [1.089, 9.101, 9.718], [8.741, 6.898, 12.89], [1.807, 10.343, 10.459], [0.695, 2.781, 15.47], [7.382, 3.242, 10.639], [4.598, 0.019, 7.513], [3.506, 0.895, 5.212], [0.924, 6.164, 6.886], [7.426, 4.479, 6.268], [9.435, 8.549, 8.585], [9.907, 3.159, 10.752], [9.597, 9.369, 11.986], [1.912, 10.171, 6.816], [0.801, 6.593, 8.455], [9.848, 1.529, 6.219], [8.466, 1.322, 12.12], [8.606, 2.887, 11.668], [3.828, 8.836, 5.651], [7.152, 9.603, 11.531], [4.62, 3.964, 6.324], [3.245, 8.441, 13.643], [4.08, 0.188, 14.459], [0.162, 7.808, 9.343], [3.237, 8.404, 8.169], [7.391, 4.076, 15.65], [6.128, 5.271, 12.796], [4.204, 2.849, 10.678], [1.473, 3.286, 14.124], [7.57, 10.186, 7.468], [4.199, 1.623, 19.458], [2.565, 8.672, 6.695], [1.143, 1.312, 10.425], [9.697, 3.078, 6.626], [0.931, 2.796, 11.068], [5.483, 7.504, 11.677], [5.665, 5.921, 11.386], [2.15, 1.126, 6.095], [9.974, 0.565, 7.532], [9.91, 5.659, 6.502], [6.497, 2.114, 6.855], [3.476, 4.144, 10.06], [7.138, 0.727, 6.285], [8.529, 10.401, 11.371], [8.919, 4.444, 6.974], [8.658, 4.427, 8.592], [4.135, 9.626, 8.798], [7.311, 4.42, 9.513], [5.396, 9.156, 9.67], [1.702, 9.051, 13.307], [6.092, 4.233, 8.47], [2.039, 9.951, 11.993], [2.488, 2.455, 6.99], [8.942, 10.105, 8.35], [6.124, 3.7, 6.927], [1.508, 7.546, 6.212], [8.492, 1.073, 5.44], [6.905, 5.771, 10.32], [8.753, 0.24, 9.813], [10.133, 7.118, 10.695], [3.309, 4.565, 8.456], [6.03, 0.002, 5.339], [0.724, 1.404, 5.362], [4.246, 5.415, 10.78], [3.919, 2.82, 22.925], [5.669, 3.937, 23.207], [0.422, 5.347, 22.725], [5.662, 5.308, 24.676], [0.98, 4.343, 18.802], [7.682, 0.386, 20.655], [7.451, 5.225, 20.468], [7.422, 1.354, 24.316], [7.42, 10.597, 22.734], [9.452, 1.306, 20.267], [2.168, 10.557, 24.688], [5.54, 3.128, 18.926], [7.416, 8.071, 22.917], [4.522, 6.856, 16.748], [3.848, 4.218, 18.755], [1.244, 10.034, 14.437], [3.741, 10.358, 20.504], [2.484, 3.002, 19.506], [6.067, 8.577, 19.071], [10.807, 5.234, 20.514], [3.907, 5.348, 22.725], [8.206, 5.438, 17.159], [9.173, 3.935, 23.21], [9.166, 5.31, 24.677], [7.852, 9.657, 19.045], [5.926, 3.986, 20.849], [9.174, 10.558, 24.686], [5.67, 10.558, 24.69], [5.667, 9.188, 23.217], [9.141, 7.901, 19.397], [3.916, 10.596, 22.733], [1.463, 2.243, 17.764], [0.422, 2.82, 22.927], [3.913, 6.599, 24.31], [2.17, 3.938, 23.213], [0.468, 10.543, 20.723], [0.421, 10.598, 22.729], [0.415, 8.072, 22.92], [5.673, 2.5, 24.736], [2.162, 7.751, 24.74], [9.108, 5.837, 19.04], [10.076, 7.952, 17.398], [7.014, 1.707, 19.314], [3.921, 1.351, 24.316], [9.127, 4.279, 21.092], [5.779, 9.83, 20.851], [0.791, 7.768, 12.962], [2.172, 2.5, 24.743], [5.667, 7.748, 24.738], [4.028, 8.712, 19.292], [7.256, 7.228, 20.306], [7.414, 6.601, 24.306], [9.197, 9.29, 21.12], [7.412, 5.346, 22.721], [6.061, 7.816, 16.146], [9.167, 9.188, 23.213], [0.421, 1.349, 24.317], [7.29, 7.291, 17.79], [6.964, 4.58, 18.492], [7.84, 5.391, 13.816], [7.423, 2.822, 22.922], [9.163, 7.75, 24.737], [5.799, 9.373, 17.284], [2.122, 9.33, 21.13], [2.165, 9.188, 23.213], [3.915, 8.071, 22.926], [0.407, 7.155, 20.141], [1.958, 4.102, 21.084], [2.166, 5.308, 24.687], [9.171, 2.501, 24.743], [1.344, 4.943, 14.077], [0.415, 6.602, 24.31], [10.32, 10.439, 16.613], [4.504, 2.039, 12.774], [8.864, 1.387, 17.845], [7.601, 1.582, 16.008], [9.527, 3.616, 17.346], [2.678, 6.938, 17.802], [5.572, 2.784, 16.822], [9.84, 5.659, 15.413], [4.793, 9.922, 12.27], [2.188, 0.847, 15.888], [10.564, 9.681, 18.916], [2.966, 2.694, 14.319], [0.861, 5.754, 15.338], [8.655, 3.794, 12.979], [1.562, 7.053, 15.541], [6.621, 2.698, 15.699], [1.866, 9.171, 17.256], [6.017, 2.535, 14.307], [1.442, 4.928, 16.575], [7.414, 6.487, 15.459], [0.348, 9.276, 17.43], [5.638, 8.681, 14.298], [4.444, 9.403, 13.747], [2.004, 1.235, 20.44]]}, "notes_on_the_results": {"known_limit": "Where our DFT code holds a lanthanide's 4f shell in the core, it uses pslibrary's PAW files with an added f projector. That projector was set by agreement with VASP, so a repeat in VASP isn't wholly independent. "}, "run_times": ["melt and quench of 2 cells with the learned potential PET-MAD, 64 runs (168 atoms): 2,090 to 5,038 s each on 4 vCPUs (AMD EPYC, Intel Xeon).", "r²SCAN relaxation in our DFT code, 128 runs (168 atoms): 156 to 801 s each on 16 vCPUs (AMD EPYC, Intel Xeon).", "HSE06 single point in our DFT code, 4 runs (168 atoms): 459 to 855 s each on 16 vCPUs (AMD EPYC, Intel Xeon)."]}